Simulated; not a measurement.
{"formula": "CaSn2O3", "space_group": "Pnma", "property": "lattice thermal conductivity", "of": {"temperature_K": 600}, "method": {"name": "the phonons' Boltzmann equation with three-phonon, four-phonon and isotope scattering, and wave-like tunnelling between branches, on forces from r²SCAN+rVV10", "program": "The DFT code, phono3py 4.13 and FourPhonon 1.3, with our own scripts for the force constants", "known_error": "In our test of r²SCAN+rVV10 near 300 K on 14 crystals of layers or chains, and none of molecules, it was typically a factor of 1.4 from the measured value, and mostly too high."}, "notes": ["The crystal is taken as perfectly ordered, and any mixing of its elements on one kind of site, as in a solid solution, would usually lower the conductivity, and greatly if their masses differ widely.", "The conductivity is a mean over directions, for the perfect lattice as it is at 0 K, whether or not that survives to this temperature.", "The force constants were fitted to the forces in 58 randomly displaced supercells, with Born charges found by perturbation theory with r²SCAN.", "Across weak bonds the value is the least sure: in three layered crystals, other random supercells moved it by 11 to 24%, and the ratio of the best direction to the worst by up to 37%.", "The strongest bonds set the cubic forces' share, which says little of a loosely held atom.", "The carriers' medians are weighted by the heat that each mode carries, and that of the free path needn't be the product of the other two. These medians follow whichever modes still carry the heat, so more scattering can raise them.", "The carriers' speed along a direction is only its part that way, and the figures that name no direction are of the mean.", "Branches are counted from the lowest at each wavevector.", "The phonons' mesh has 243 wavevectors, and a listed mode's share of the heat is that of all its equivalent wavevectors together. The modes nearest Γ also stand for the longer waves that the mesh misses, so their shares, and those of the lowest frequencies, depend on the mesh.", "Tunnelling between branches is in the conductivity, and is left out of the shares of the heat and of the medians.", "The grains' walls are taken to scatter every phonon. The values by axis within one grain have the bulk crystal's tunnelling.", "An element's sites are numbered in the order in which the structure lists them.", "Wavevectors q are in the reciprocal axes of the conventional cell.", "The values leave out spin–orbit coupling.", "The remaining notes are on the crystal's structure and ground state.", "The gap in r²SCAN+rVV10 is typically 20 to 30% too narrow, by our tests."], "caution": "Some of these results are doubtful; see the notes after them.", "values": {"conductivity_W_per_m_K": 2.9, "conductivity_by_axis_W_per_m_K": {"a": 4.8, "b": 1.2, "c": 2.6}, "isotopically_pure_conductivity_W_per_m_K": 2.9, "conductivity_in_100_nm_grains_W_per_m_K": 2.1, "conductivity_by_axis_within_one_100_nm_grain_W_per_m_K": {"a": 3.7, "b": 0.81, "c": 1.8}, "frequency_below_which_heat_is_carried_in_100_nm_grains_cm-1": {"50%": 44, "90%": 247}, "percent_of_heat_by_the_lowest_three_branches_in_100_nm_grains": 41, "lattice_thermal_diffusivity_mm2_per_s": 1.3, "isochoric_heat_capacity_MJ_per_m3_K": 2.21, "heat_carriers": {"median_free_path_nm": 27, "median_speed_km_per_s": 2.1, "median_lifetime_ps": 13, "percent_of_heat_capacity_that_carries_half_the_heat": 1.0}, "heat_carriers_along_the_best_direction": {"median_speed_km_per_s": 1.8, "median_lifetime_ps": 8.8, "percent_of_heat_capacity_that_carries_half_the_heat": 1.2}, "heat_carriers_along_the_worst_direction": {"median_speed_km_per_s": 1.4, "median_lifetime_ps": 30, "percent_of_heat_capacity_that_carries_half_the_heat": 0.14}, "frequency_below_which_heat_is_carried_cm-1": {"50%": 38, "90%": 151}, "percent_of_heat_by_frequency_cm-1": {"0 to 50": 68, "50 to 100": 15, "100 to 150": 6, "150 to 200": 1, "200 to 250": 2, "250 to 300": 2, "300 to 350": 1, "over 350": 5}, "percent_of_heat_by_branch": {"1": 19, "2": 17, "3": 11, "4": 14, "5": 9, "6": 4, "7 to 72": 27}, "modes_that_carry_the_most_heat": [{"branch": 3, "at": "q = (0, 0, 1/9)", "equivalent_wavevectors": 2, "frequency_cm-1": 23, "speed_km_per_s": 3.4, "lifetime_ps": 65, "percent_of_heat": 3.9}, {"branch": 4, "at": "q = (1/9, 1/3, 0)", "equivalent_wavevectors": 4, "frequency_cm-1": 35, "speed_km_per_s": 4.0, "lifetime_ps": 22, "percent_of_heat": 3.8}, {"branch": 4, "at": "q = (1/9, 0, 0)", "equivalent_wavevectors": 2, "frequency_cm-1": 33, "speed_km_per_s": 4.8, "lifetime_ps": 32, "percent_of_heat": 3.6}, {"branch": 2, "at": "q = (1/9, 0, 1/9)", "equivalent_wavevectors": 4, "frequency_cm-1": 23, "speed_km_per_s": 2.4, "lifetime_ps": 54, "percent_of_heat": 2.8}, {"branch": 1, "at": "q = (1/9, 1/3, 1/9)", "equivalent_wavevectors": 8, "frequency_cm-1": 23, "speed_km_per_s": 1.9, "lifetime_ps": 36, "percent_of_heat": 2.2}, {"branch": 2, "at": "q = (1/9, 1/3, 1/9)", "equivalent_wavevectors": 8, "frequency_cm-1": 26, "speed_km_per_s": 2.0, "lifetime_ps": 29, "percent_of_heat": 2.1}, {"branch": 5, "at": "q = (1/9, 1/3, 1/9)", "equivalent_wavevectors": 8, "frequency_cm-1": 41, "speed_km_per_s": 3.4, "lifetime_ps": 9.8, "percent_of_heat": 2.1}, {"branch": 5, "at": "q = (1/9, 0, 1/9)", "equivalent_wavevectors": 4, "frequency_cm-1": 40, "speed_km_per_s": 4.2, "lifetime_ps": 12, "percent_of_heat": 2.0}], "heat_capacity_weighted_anharmonic_linewidth_percent_of_frequency": 5.1, "cubic_forces_at_classical_thermal_displacements_percent_of_harmonic": 28, "four_phonon_percent_of_heat_carrying_phonons_scattering": 14, "tunnelling_percent_of_conductivity": 9}, "structure": {"cell": {"a": 5.722, "b": 13.943, "c": 5.387}, "sites": [["Ca", "4c", 0.2269, 0.25, 0.0368], ["Sn", "8d", 0.2339, 0.6029, 0.0032], ["O", "4c", 0.3175, 0.25, 0.6193], ["O", "8d", 0.0074, 0.6429, 0.7196]], "relaxed_in": "r²SCAN+rVV10", "starting_structure": "a calculated one from the Open Quantum Materials Database"}, "ground_state": {"method": "r²SCAN+rVV10", "program": "dft", "energy_above_hull_meV_per_atom": 114, "magnetic_order": "none"}, "notes_on_the_results": {"notes": ["The conductivity would be 17% higher without four-phonon scattering, and 2% lower in the relaxation-time approximation.", "Our own correction for the longest sound waves, which phono3py's mesh samples poorly, gives 12% of the conductivity.", "Tunnelling isn't calculated again for the mean values without four-phonon scattering, with one isotope of each element and in grains, but is held at 0.27 W/(m K).", "By the fitted force constants, the lowest optical mode at Γ is 23 cm⁻¹, moving the atoms mostly along c, with 72% of its kinetic energy on Sn, 15% on O (10% on O2) and 13% on Ca; and the lowest mode of the waves that double the cell, at q = (0, 1/2, 0), is 14 cm⁻¹, moving the atoms mostly along c, with 73% of its kinetic energy on Sn, 15% on O and 12% on Ca. Under 40 cm⁻¹ the fit can be off by tens of cm⁻¹, and can hide a weak instability.", "At 600 K its phonons are strongly damped. Heat then also shifts their frequencies, which is left out, and can change the value by a third or more.", "A separate calculation of its harmonic spectrum, by frozen waves, found no imaginary mode at its own wavevectors."]}, "run_times": {"this_property": ["Drawing of randomly displaced supercells: 2 s on 4 vCPUs (Intel Xeon).", "r²SCAN+rVV10 single point, 30 runs: from 16 s (96 atoms, 6 k-points) to 1.8 min (120 atoms, 16 k-points) on 16 vCPUs, summing to 24 min.", "r²SCAN+rVV10 single point, 25 runs: from 29 s (72 atoms, 6 k-points) to 3.2 min (120 atoms, 6 k-points) on 4 vCPUs, summing to 35 min.", "r²SCAN+rVV10 single point, 7 runs (120 atoms): from 3 s (3 k-points) to 4 s (2×2×2 k-mesh) on one H100 GPU, summing to 24 s.", "r²SCAN DFPT permittivity and Born charges with their ground state (24 atoms, 40 k-points, further k-points of its own for the field's response): 32 s on 16 vCPUs (AMD EPYC).", "phono3py and FourPhonon, phonon Boltzmann transport with three-phonon scattering and randomly sampled four-phonon processes, after a fit of force constants to given forces (24 atoms, 243 three-phonon q-points): 8.7 min on 16 vCPUs (AMD EPYC).", "Together these used 11 vCPU-hours and 24 s of an H100."]}}